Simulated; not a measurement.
{"formula": "KCuZrCl6", "space_group": "P-31c", "property": "effective masses", "method": {"name": "r²SCAN+rVV10 without spin–orbit coupling or phonons, as the bare bands' conductivity masses, averaged over each edge's carriers at 300 K", "program": "The DFT code and BoltzTraP2 26.3.1"}, "notes": ["A carrier's mass is the harmonic mean over directions.", "The distance to the next band is the least at one k-point, among the states within 0.1 eV of the edge.", "A density-of-states mass gives the effective density of states at 300 K, and can lie under the conductivity mass where a band isn't parabolic.", "Spin–orbit coupling splits a degenerate valence top, and can make the holes' density-of-states mass lighter.", "Values are capped at 50 mₑ. A heavier mass is only rough, and the interpolation's noise can make it far too light.", "The remaining notes are on the crystal's structure and ground state.", "r²SCAN binds monovalent Cu in halides too weakly against divalent Cu and the metal, by 0.3 to 0.5 eV for each Cu atom in our tests against measurement. So it makes the real CuCl, CuBr and CuI unstable, and halides with less Cu too stable.", "r²SCAN+rVV10 puts Cu's and Ag's filled d levels too high, so such a compound's gap is typically 1 to 2 eV too narrow, and can close."], "caution": "Some of these results are doubtful; see the notes after them.", "values": {"electron_mass_mₑ": 8.4, "electron_masses_by_direction_mₑ": {"in the ab plane": 6.3, "along c": 26}, "electron_density_of_states_mass_mₑ": 5.5, "effective_density_of_conduction_states_at_300_K_per_cm3": 3.3e+20, "conduction_bottom_at": "Γ", "distance_to_the_next_conduction_band_eV": 0.0, "hole_mass_mₑ": "over 50", "hole_masses_by_direction_mₑ": {"in the ab plane": 36, "along c": "over 50"}, "hole_density_of_states_mass_mₑ": 39, "effective_density_of_valence_states_at_300_K_per_cm3": 6.2e+21, "valence_top_at": "Γ", "distance_to_the_next_valence_band_eV": 0.0}, "structure": {"cell": {"a": 6.447, "c": 13.546}, "sites": [["K", "2b", 0, 0, 0], ["Cu", "2c", "1/3", "2/3", 0.25], ["Zr", "2d", "2/3", "1/3", 0.25], ["Cl", "12i", 0.0045, 0.3692, 0.6444]], "relaxed_in": "r²SCAN+rVV10", "starting_structure": "a calculated one from the Alexandria database"}, "ground_state": {"method": "r²SCAN+rVV10", "program": "dft", "energy_above_hull_meV_per_atom": 55, "magnetic_order": "none"}, "notes_on_the_results": {"notes": ["Holes, whose edge lies at Γ: 36.1 mₑ in the ab plane and 440 along c, with a harmonic mean of 52. Their density-of-states mass, with all bands and valleys, is 39.2 mₑ. Two bands meet at the edge, to within 5 meV.", "The gap of these bands, 1.20 eV, is well under HSE06's with spin–orbit coupling, 2.61, so their edges may be other states than the real ones, or have other shapes."], "on_the_method": {"known_error": "We have no test on bands as narrow as its electrons' and holes', whose masses depend strongly on the functional, and whose real carriers often hop as small polarons."}}, "run_times": {"this_property": ["r²SCAN+rVV10 single point with band energies, 4 runs (18 atoms, 32 k-points): from 9 s (bands at 20 k-points) to 69 s (bands at 320 k-points) on 16 vCPUs, summing to 2.4 min.", "BoltzTraP2, band interpolation and Boltzmann transport (18 atoms, 10 bands, 53 irreducible k-points): 4 s on 4 vCPUs (Intel Xeon).", "Together these used 38 vCPU-minutes."]}}